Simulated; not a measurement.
{"formula": "Sc6OsTe2", "space_group": "P-62m", "property": "orbital make-up of the electronic states", "method": {"name": "r²SCAN, with Löwdin's projections of the states", "program": "our DFT code", "known_error": "In our tests on 61 crystals, our DFT code and VASP agreed within 0.05 eV on a centre and 1 point on a share nine times in ten, but another choice of orbitals often changes a share by 10 to 60% of itself, and typically moves a centre by 0.1 eV, or by 0.3 for an early metal's d and 0.7 for a metal's p."}, "notes": ["Our DFT code projects the states on free atoms' orbitals, made orthogonal by Löwdin's method, and our own script averages over energy, so counts and shares are approximate.", "A shell's centre is the mean energy of the middle 80% of its filled states, over all its element's atoms, and its marks are the means around their 10% and 90% points. Its count includes its share of the bonds, so a formally empty shell has one too.", "Energies are from the Fermi level, and states are counted down to −12 eV, or −17 for Sc 3d, Te 5s and Te 5p. A shell may have gaps between its marks, so its centre is a mean and needn't be a level. Weight in a distant band can pull a mark far out, and the centre too.", "Densities of states are of both spins, and are converged to about 5%, except beside narrow peaks and in dips. Those at the Fermi level are averaged over about 0.1 eV, so beside a steep edge they take in its tail.", "The rest of the states lies in shells that aren't named, such as most elements' outer s, or in no orbital, as between the atoms. Most metals' empty p shells aren't projected on, so their neighbours' counts and shares take in part of that weight.", "The d shell of Sc is wide enough to take in part of the neighbours' states, so its weight in the filled states and at the Fermi level can be too high.", "These states are calculated without spin–orbit coupling, which would split Os 5d and Te 5p."], "structure": {"cell": {"a": 7.713, "c": 3.881}, "sites": [["Sc", "3f", 0.3832, 0, 0], ["Sc", "3g", 0.7619, 0, 0.5], ["Os", "1a", 0, 0, 0], ["Te", "2d", "1/3", "2/3", 0.5]], "relaxed_in": "r²SCAN", "starting_structure": "a measured one from the Crystallography Open Database"}, "values": {"filled_shells": {"Sc 3d": {"electrons_per_atom": 1.9, "centre_eV": -1.77, "lower_mark_eV": -4.8, "upper_mark_eV": -0.2}, "Os 5d": {"electrons_per_atom": 7.2, "centre_eV": -2.61, "lower_mark_eV": -3.0, "upper_mark_eV": -1.8}, "Te 5s": {"electrons_per_atom": 1.7, "centre_eV": -12.87, "lower_mark_eV": -13.2, "upper_mark_eV": -11.4}, "Te 5p": {"electrons_per_atom": 4.6, "centre_eV": -4.68, "lower_mark_eV": -5.9, "upper_mark_eV": -2.8}}, "states_at_the_fermi_level_per_eV_per_atom": 0.85, "mean_states_per_eV_per_atom_in_ranges_from_the_fermi_level": {"−1.5 to 0 eV": 0.68, "−0.3 to 0 eV": 0.89, "0 to 0.3 eV": 0.91, "0 to 1.5 eV": 1.02}, "shares_at_the_fermi_level_percent": {"Sc 3d": 79, "Os 5d": 7, "Te 5p": 1, "the rest": 12}, "states_at_the_fermi_level_per_eV_per_atom_of_its_element": {"Sc 3d": 1.01, "Os 5d": 0.53, "Te 5s": 0.006, "Te 5p": 0.054}}, "ground_state": {"method": "r²SCAN", "program": "our DFT code", "energy_above_hull_meV_per_atom": 0, "magnetic_order": "none"}, "notes_on_the_results": {"notes": ["Within 1.5 eV of the Fermi level the density of states, per eV and atom and averaged over about 0.1 eV, is highest (1.27) at +1.20 eV. Within 1.5 eV of the Fermi level it is lowest (0.24) at −0.60 eV."]}, "run_times": {"this_property": ["Our DFT code, r²SCAN single point with density of states (9 atoms, 324 k-points, 1,700-point k-mesh for the density of states): 21 s on 16 vCPUs (AMD EPYC)."]}}